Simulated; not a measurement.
{"formula": "Nb3Cr8Si8", "space_group": "Pnma", "property": "Bader charges", "method": {"name": "r²SCAN, with Bader's analysis of the density", "program": "our DFT code", "known_error": "In our tests on over 100 crystals, our DFT code's and VASP's mean charges of an element differed by 0.01 e in the median, and by about 0.3 e at most, in perchlorates, where our DFT code's match a calculation with all the electrons."}, "notes": ["Sites are numbered by element in the order of the structure's list, and are given only where an element's atoms differ by 0.05 e or more.", "A Bader charge is not an oxidation state: in a salt it's usually smaller, and in an alloy it also counts how the atoms share the space.", "Our own script averages the atoms' charges, and gives any maximum of the density on a bond between two like atoms of a non-metal or metalloid to those atoms.", "Electrons between the atoms, as in an electride, count as an atom's unless the density has a maximum there.", "The remaining notes are on the crystal's structure and ground state.", "r²SCAN can give a metal moments that are too large, or that the real one lacks, and can choose the wrong order.", "r²SCAN's large moments on Cr made several metals' volumes over 5% too large in our tests."], "caution": "The crystal's structure or ground state is in some doubt; see the notes after the results.", "structure": {"cell": {"a": 13.182, "b": 4.861, "c": 15.818}, "sites": [["Nb", "4c", 0.0668, 0.25, 0.1956], ["Nb", "4c", 0.2489, 0.25, 0.4716], ["Nb", "4c", 0.3661, 0.25, 0.0426], ["Cr", "4c", 0.1206, 0.25, 0.9941], ["Cr", "4c", 0.1366, 0.25, 0.6571], ["Cr", "4c", 0.3123, 0.25, 0.7477], ["Cr", "4c", 0.456, 0.25, 0.5937], ["Cr", "8d", 0.0596, 0.0029, 0.3769], ["Cr", "8d", 0.1354, 0.0077, 0.826], ["Si", "4c", 0.0507, 0.25, 0.5169], ["Si", "4c", 0.208, 0.25, 0.3071], ["Si", "4c", 0.2742, 0.25, 0.8971], ["Si", "4c", 0.4124, 0.25, 0.1991], ["Si", "4c", 0.4495, 0.25, 0.4394], ["Si", "4c", 0.4976, 0.25, 0.747], ["Si", "8d", 0.2132, 0.0005, 0.116]], "relaxed_in": "r²SCAN", "starting_structure": "a calculated one from the Materials Project"}, "values": {"mean_charges_e": {"Nb": 0.94, "Cr": 0.51, "Si": -0.86}, "charges_of_unlike_sites_e": {"Cr1": 0.61, "Cr2": 0.51, "Cr3": 0.53, "Cr4": 0.58, "Cr5": 0.51, "Cr6": 0.4, "Si1": -0.99, "Si2": -0.74, "Si3": -0.99, "Si4": -0.71, "Si5": -0.99, "Si6": -0.97, "Si7": -0.74}, "mean_basin_volumes_Å3": {"Nb": 13.7, "Cr": 10.9, "Si": 15.6}}, "ground_state": {"method": "r²SCAN", "program": "our DFT code", "energy_above_hull_meV_per_atom": 0, "magnetic_order": "antiferromagnetic"}, "notes_on_the_results": {"notes": ["The remaining notes are on the crystal's structure and ground state.", "In its magnetic order, a distortion shifts atoms by up to 0.03 Å, which is averaged out in the structure that is given."]}, "run_times": {"this_property": ["Our DFT code, r²SCAN single point with Bader charges (76 atoms, 96 k-points, spin-polarised): 51 min on 16 vCPUs (Intel Xeon)."]}}